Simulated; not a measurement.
{"formula": "NaAg2LuF8", "space_group": "I422", "property": "magnetic ordering temperature, exchange couplings and magnons", "method": {"name": "r²SCAN fit to collinear orders' energies, with a classical Monte Carlo", "program": "The DFT code and UppASD 6.0.2", "known_error": "Our tests had too few crystals with such spins to give its error."}, "notes": ["The couplings are from the energies of collinear orders, with the relaxed crystal held. 14 runs were made, in cells of up to 24 atoms. The k-meshes have 30 to 75 points.", "The magnons are from linear spin-wave theory without anisotropy.", "The Curie–Weiss temperature is much rougher than an ordering temperature, and can have the wrong sign where couplings compete.", "A coupling's neighbours are the number of such pairs that an atom of its first site has, on average.", "With the same couplings, quantum spins S would have mean-field and Curie–Weiss temperatures (S + 1)/S times as large as these classical ones.", "The remaining notes are on the crystal's structure and ground state.", "r²SCAN can choose the wrong magnetic order, or give one to a crystal that really has none."], "caution": "The crystal's structure or ground state is in some doubt; see the notes after the results.", "structure": {"cell": {"a": 5.436, "c": 10.759}, "sites": [["Na", "2a", 0, 0, 0], ["Ag", "4d", 0, 0.5, 0.25], ["Lu", "2b", 0, 0, 0.5], ["F", "16k", 0.1832, 0.2908, 0.6147]], "relaxed_in": "r²SCAN", "starting_structure": "a calculated one, made by putting other elements into a structure from the Materials Project or the Crystallography Open Database and relaxing it with the learned potential PET-OMat"}, "values": {"neel_temperature_K": 20, "mean_field_temperature_K": 25, "curie_weiss_temperature_K": -18, "model_keeps_the_order": true, "magnon_bandwidth_meV": 15, "fastest_magnon_speed_km_per_s": 9.0, "slowest_magnon_speed_km_per_s": 4.9, "mean_spins_with_what_they_induce_μB": {"Ag": 1.0}, "chief_couplings": [{"pair": "Ag–Ag", "distance_Å": 3.84, "neighbours": 4, "spins": "parallel", "J_meV": 0.25}, {"pair": "Ag–Ag", "distance_Å": 5.38, "neighbours": 2, "spins": "opposed", "J_meV": -0.05}, {"pair": "Ag–Ag", "distance_Å": 5.44, "neighbours": 4, "spins": "parallel", "J_meV": 0.0}, {"pair": "Ag–Ag", "distance_Å": 6.61, "neighbours": 4, "spins": "opposed", "J_meV": -1.21}, {"pair": "Ag–Ag", "distance_Å": 6.61, "neighbours": 4, "spins": "opposed", "J_meV": -0.15}, {"pair": "Ag–Ag", "distance_Å": 7.65, "neighbours": 4, "spins": "opposed", "J_meV": 0.0}]}, "ground_state": {"method": "r²SCAN", "program": "dft", "energy_above_hull_meV_per_atom": 1, "magnetic_order": "antiferromagnetic"}, "notes_on_the_results": {"notes": ["They are fitted to E = −Σ J e·e over pairs of unit vectors, so a positive J favours parallel spins. There are 7 couplings, out to 7.6 Å, which take in those of longer bonds. Of the couplings, 1 is too small to tell from none, and taken as none. The fit misses the energies by 0.00 meV per spin, where those energies span 6.5 meV per spin. Divalent silver is like divalent copper, for which KCuF₃ came out over four times too warm, and it has hardly been tested here.", "All of one atom's couplings add up to: Ag +6.56 meV. In such a sum each counts as positive where it favours this order. In the model, parallel spins lie 5.5 meV per spin above this order, with the structure held.", "In the model this order is stable against every small turn, so no spiral, canting or other order lies lower.", "The remaining notes are on the crystal's structure and ground state.", "Without a U, the gap in r²SCAN of a compound with moments on an open d shell can be several times too narrow."]}, "run_times": {"this_property": ["r²SCAN single point, 14 runs (spin-polarised): from 19 s (12 atoms, 75 k-points) to 77 s (24 atoms, 36 k-points) on 4 vCPUs (Intel Xeon), summing to 12 min.", "UppASD, classical Heisenberg Monte Carlo temperature scan with the model's ground state and spin waves (4 spins and 44 couplings per cell, supercells of some thousands of spins): 29 s on 16 vCPUs (AMD EPYC).", "Together these used 57 vCPU-minutes."]}}